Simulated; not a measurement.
{"formula": "SrMn(SeO3)2", "space_group": "P2_1/c", "property": "altermagnetism and spin splitting", "method": {"name": "r²SCAN+U (U = 1.7 eV on Mn)", "program": "dft", "known_error": "Its classing of a given order agreed with a second analysis for all 137 antiferromagnets in our tests, so it is as sure as the calculated order and structure."}, "notes": ["The remaining notes are on the crystal's structure and ground state.", "In our tests on oxides, the gap in r²SCAN with a U missed measured ones by 0.5 eV on average, and was about as often too wide as too narrow.", "r²SCAN+U can choose the wrong magnetic order, or give one to a crystal that really has none."], "values": {"is_altermagnet": false, "largest_spin_moment_within_a_sphere_μB": 4.18, "best_other_order_less_best_altermagnet_meV_per_magnetic_atom": -3.9}, "structure": {"cell": {"a": 4.467, "b": 14.817, "c": 10.333, "beta": 111.58}, "sites": [["Sr", "4e", 0.2054, 0.1167, 0.4621], ["Mn", "4e", 0.0169, 0.1549, 0.7841], ["Se", "4e", 0.1414, 0.6981, 0.4288], ["Se", "4e", 0.4519, -0.0014, 0.2226], ["O", "4e", 0.0742, 0.5114, 0.7246], ["O", "4e", 0.0962, 0.2012, 0.243], ["O", "4e", 0.1273, 0.1998, 0.9893], ["O", "4e", 0.2318, 0.6885, 0.9391], ["O", "4e", 0.3452, 0.5328, 0.1108], ["O", "4e", 0.4608, 0.1157, 0.7623]], "relaxed_in": "r²SCAN+U (U = 1.7 eV on Mn)", "starting_structure": "a measured one from the Crystallography Open Database"}, "ground_state": {"method": "r²SCAN+U", "program": "dft", "energy_above_hull_meV_per_atom": 0, "magnetic_order": "antiferromagnetic"}, "notes_on_the_results": {"notes": ["In the calculated order, spins are opposed in all of the Mn–Mn pairs at 4.47 Å and in all at 5.89 Å. The real crystal's pattern can be another.", "It isn't an altermagnet, since a translation takes one spin's atoms to the other's, which makes the two spins' bands the same at every k-point. Of the orders that were searched, the best altermagnet lies 3.9 meV per Mn higher. That compares the best order of each sort on the structure and k-points of the search's rougher runs, and so leaves out what each gains by relaxing."]}}